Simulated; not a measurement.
{"property": "binding of a point defect to a dislocation", "host": "ZnS", "host_structure": "zinc-blende", "dislocation": "30° Shockley partial", "burgers_vector": "1/6⟨112⟩, 2.20 Å long", "line": "⟨110⟩", "glide_plane": "{111}", "core": "Zn core", "form": "glide set, unreconstructed", "defect": "S in place of Zn", "series": ["Substitutes for Zn, and its vacancy, at the 30° Shockley partial (Zn core) in ZnS, by defect", "S in place of Zn at the dislocations of ZnS, by dislocation"], "definition": "The defect's energy in the perfect crystal less that at its best place found at the core, each over the same cell without it, so that a positive value means attraction. The defect is defined by the atoms added and removed, and may take any shape. The main value has the Fermi level at the middle of each method's own gap, and on each side the charge that HSE06 makes stable there, among those found. The cores' own bands keep their filling.", "cell": "A periodic cell of 576 atoms, 15.2 Å long along the line, has two straight dislocations of opposite sign, joined by a ribbon of intrinsic stacking fault. Each lies 18 Å from the nearest other, and the cell was strained to cancel its mean stress, except along the line. The two cores are chemically unlike, and can carry opposite charges, which shifts each one's electrostatic potential. One dislocation takes the defect.", "method": "Plane-wave PAW DFT in our DFT code, at 0 K, with no vibrations or spin–orbit coupling. Every run has a cutoff of 330 eV (the middle of its fade, and below the program's default for many elements) and Gaussian smearing of 0.01 eV. r²SCAN relaxed the structures, at its own lattice. The values in HSE06 and a dielectric-dependent r²SCAN hybrid (18.4% exact exchange, which is 1/ε∞ in r²SCAN) are single points on those. Each supercell's energy follows our DFT code's search for lower electronic states, magnetic ones included. The reference is a perfect supercell of 576 atoms with the same length along the line. Forces are under 0.02 eV/Å, at the k-point (¼, ¼, ¼). Charged cells have Kumagai and Oba's correction, with r²SCAN's static permittivity (a mean of 8.5), and the two cells are aligned by the potential at the atoms farthest from the cores. A charge counts only where our own test finds its carriers bound to the defect, and not spread through the cell or along a core. A carrier that only a hybrid's own relaxation would trap is missed.", "search": "At the core the learned potential PET-MAD made 56 relaxations, from unlike sites and from random leaps. At each charge of the main search another learned potential relaxed 36 starts. DFT relaxed 19 structures: the lowest of those and some sites picked for their strain or bonding, and at other charges its own lowest and some with a bond opened. The perfect crystal was searched likewise, with 19 in DFT.", "known_errors": "This kind of calculation missed its small check against measurements. In Si, r²SCAN binds neutral O 44% and neutral B 90% more strongly than measured, and neutral Au 53% more weakly, though measurements average over sites. A weaker check of sites, mostly against images of nitride alloys, passed with 9 of 10: in eight cases in GaN, AlN and diamond (four from one experiment) r²SCAN puts the solute on the observed side of the core, as its size alone would, and in GaN it picks the dislocation that gathers more Al, but not the one that gathers more Mg. Binding energies in other hosts, and the charge levels, are unchecked. In 15 repeats, a cell with 1.8 times the atoms changed r²SCAN's binding by 0.025 eV (3%) on average, and by up to 0.08 eV (20%) for a charged dopant in GaAs. In 5, a longer line changed it by 0.016 eV (1%) on average. In 29 random cases, two searches from different seeds, one twice as wide and neither with exchanges of atoms, gave main values within 0.05 eV in 25. For a vacancy and an interstitial in SiC they differed by 0.6 and 0.7 eV (19 and 66%). In 6 cases the energy at some charge differed by over 0.1 eV, so the other charges and the levels are less sure. On 67 bindings in 14 semiconductors, r²SCAN in VASP differed by 0.024 eV (2%) on average, and at most by 0.18 eV (43%), for Cu in InP. That leaves out five in which VASP ended in another spin state, and those in which it gave no value. In 58 tests of r²SCAN, PBEsol and RPBE on small cells, these settings gave forces within 0.5% of those at 600 eV with the default cores.", "doubts": ["A charged defect's binding here includes the electrostatic potential of a charged line, which depends on the distance to the other core, and in a real crystal on its screening."], "charge": {"at_the_core": -2, "in_the_perfect_crystal": 0}, "binding_energy_eV": {"r²SCAN": 2.71, "HSE06": 2.56, "dielectric-dependent r²SCAN hybrid": 2.84}, "agreement": "All find attraction. They span 0.28 eV, or 10% of their mean size.", "by_charge": {"+2": {"r²SCAN at the core": "changes the other dislocation's bonds, probably by passing carriers to it", "r²SCAN in the perfect crystal": "2 S at 2.10–2.11 Å, 0.0 μB, and metastable, as freeing carriers to a band gains 0.18 eV"}, "+1": {"r²SCAN at the core": "not calculated", "r²SCAN in the perfect crystal": "2 S at 2.13 Å, 1.0 μB"}, "0": {"r²SCAN at the core": "3 S at 2.17–2.70 Å, 0.0 μB", "r²SCAN in the perfect crystal": "3 S at 2.34–2.35 Å, 0.0 μB", "binding_eV": {"r²SCAN": 1.56, "HSE06": 1.66}}, "−1": {"r²SCAN at the core": "1 S + 1 Zn at 2.05–2.39 Å, 1.0 μB", "r²SCAN in the perfect crystal": "1 S at 2.09 Å, 1.0 μB", "binding_eV": {"r²SCAN": 2.37, "HSE06": 2.42}}, "−2": {"r²SCAN at the core": "1 S + 2 Zn at 2.08–2.43 Å, 0.0 μB", "r²SCAN in the perfect crystal": "1 S + 2 Zn at 2.13–2.40 Å, 0.0 μB", "binding_eV": {"r²SCAN": 3.32, "HSE06": 3.41}}}, "charge_levels": {"about": "Transitions between the charges that count, in eV above the perfect crystal's valence edge, so with no shallow, hydrogen-like ones. HSE06 has only the charges that r²SCAN makes stable in or near its gap, at the core or in the crystal. The core's are given only within the window in which the clean core stays neutral, as judged by the clean array's bands and by opening or forming a bond to trap two carriers, with like trials of one.", "r²SCAN": {"crystal's_gap": 2.71, "in_the_perfect_crystal": {"+1/0": 0.29, "0/−1": 1.5, "−1/−2": 1.82}, "window": [0.99, 1.88], "at_the_core": "none found", "binding_eV_with_the_Fermi_level_at_the_window's_ends": [1.98, 3.32]}, "HSE06": {"crystal's_gap": 3.38, "in_the_perfect_crystal": {"+2/+1": 0.19, "+1/0": 0.7, "0/−1": 1.96, "−1/−2": 2.26}, "window": [1.05, 2.42], "at_the_core": {"0/−1": 1.2, "−1/−2": 1.27}, "binding_eV_with_the_Fermi_level_at_the_window's_ends": [1.66, 3.41]}}, "by_place": {"about": "r²SCAN's binding at each unlike place that it relaxed, with the charge 0 there and in the perfect crystal. It leaves out 3 where the defect didn't hold that charge or the other dislocation changed, which may be lower.", "columns": ["x from the core's middle (Å)", "y", "the clean site's volume (% over the crystal's)", "nearest atoms", "binding (eV)"], "rows": [[-0.1, 0.2, 14.1, "3 S at 2.17–2.70 Å", 1.56], [-0.3, 0.3, 14.1, "2 S + 1 Zn at 2.09–2.60 Å", 1.54], [0.4, 0.3, 14.1, "2 S + 1 Zn at 2.08–2.54 Å", 1.49], [2.9, 3.5, -2.2, "2 S at 2.15–2.16 Å", 0.31], [-9.7, -9.2, 0.0, "3 S at 2.26–2.51 Å", 0.01, "between the dislocations"]]}, "structures_in_r²SCAN": {"about": "Of the main states. Atoms are given in Å from the guest, with z along the line, and at the core y normal to {111}. The crystal's nearest neighbours are 2.33 Å apart. A Löwdin charge depends on its basis, and suits only a comparison of the two places.", "clean_core": {"period_ang": 3.81, "in_7.62_ang_of_line": {"rings_of_3_4_5_or_7_atoms": {}, "atoms_without_their_four_usual_neighbours": {"Zn bonded to 3 S": 2}}, "shortest_and_longest_bonds_ang": {"Zn–S": [2.24, 2.41]}, "least_and_greatest_bond_angle_deg": [95, 126]}, "at_the_core": {"ang_from_the_core's_middle": 1.1, "side": "away from the extra half-plane (stretched)", "clean_site's_Voronoi_volume_percent_over_the_crystal's": 14.1, "clean_site's_neighbours": {"S": 3}, "electron's_potential_energy_at_the_clean_site_over_the_far_atoms'_eV": -1.12, "nearest_atoms": "1 S + 2 Zn at 2.08–2.43 Å", "ang_off_its_site": 1.63, "host_atoms_that_moved_over_0.3_bonds": 0, "Lowdin_charge_e": -0.5, "moment_added_to_the_cell_muB": 0.0, "charge_correction_eV": 0.37, "atoms": ["S 0.00 0.00 0.00", "S -1.99 0.19 -0.57", "Zn 0.41 0.95 2.11", "Zn -0.90 -2.25 -0.12", "S 2.56 0.14 -1.72", "Zn -2.78 1.00 1.46", "S 2.54 0.06 2.22", "S 0.49 3.17 -1.11", "S -1.45 0.11 3.25", "S 0.11 -3.09 1.82", "S 0.09 -2.93 -2.12", "Zn 3.57 0.84 0.21", "Zn 2.37 -2.13 -1.86", "Zn -2.54 1.13 -2.59", "Zn 2.33 -2.28 2.00", "Zn -0.51 4.06 0.73"]}, "in_the_perfect_crystal": {"nearest_atoms": "3 S at 2.34–2.35 Å", "ang_off_its_site": 0.8, "host_atoms_that_moved_over_0.3_bonds": 0, "Lowdin_charge_e": 0.07, "moment_added_to_the_cell_muB": 0.0, "relaxation_volume_from_the_cell's_pressure_ang3": 9.3, "atoms": ["S 0.00 0.00 0.00", "S -0.70 2.23 0.00", "S 0.46 -1.08 -2.04", "S 0.47 -1.08 2.04", "S -3.03 -1.07 0.00", "Zn 1.53 2.91 0.00", "Zn 2.65 -0.25 1.93", "Zn 2.65 -0.25 -1.94", "S 2.57 2.08 1.91", "S 2.57 2.08 -1.92", "S 3.68 -1.05 0.00", "Zn -1.90 2.84 1.94", "Zn -1.91 2.84 -1.95", "Zn 0.31 -3.43 -1.90", "Zn 0.32 -3.44 1.90", "Zn -0.81 -0.26 3.85", "Zn -0.81 -0.26 -3.85"]}}, "run_times": ["r²SCAN relaxation of the host alone in the dipole's cell, with a search for lower electronic states, in our DFT code (576 atoms): 43 s on one H100.", "a search of a defect's sites and shapes, with the learned potential PET-MAD, 2 runs (576 atoms): 242 to 370 s each on 16 vCPUs (AMD EPYC).", "r²SCAN relaxation of the defect in the dipole's cell, with a search for lower electronic states, in our DFT code, 19 runs (576 atoms): 42 to 560 s each on one H100.", "relaxations with a learned potential, and not DFT, 9 runs (576 atoms): 4 to 12 s each on one shared H100.", "HSE06 single point of the defect in the dipole's cell, with a search for lower electronic states, in our DFT code, 3 runs (576 atoms): 88 to 96 s each on one H100.", "HSE06 single point of the host alone in the dipole's cell, with a search for lower electronic states, in our DFT code (576 atoms): 93 s on one H100.", "r²SCAN relaxation of carriers that the clean core traps, in the dipole's cell, with a search for lower electronic states, in our DFT code, 6 runs (576 atoms): 62 to 359 s each on one H100.", "HSE06 single point of carriers that the clean core traps, in the dipole's cell, with a search for lower electronic states, in our DFT code, 3 runs (576 atoms): 88 to 90 s each on one H100.", "r²SCAN relaxation of the host after the guest has left, in the dipole's cell, with a search for lower electronic states, in our DFT code (576 atoms): 63 s on one H100.", "dielectric-dependent r²SCAN hybrid single point of the defect in the dipole's cell, with a search for lower electronic states, in our DFT code (576 atoms): 131 s on one H100.", "dielectric-dependent r²SCAN hybrid single point of the host alone in the dipole's cell, with a search for lower electronic states, in our DFT code (576 atoms): 127 s on one H100.", "r²SCAN relaxation of the host alone in the perfect supercell, with a search for lower electronic states, in our DFT code (576 atoms): 36 s on one H100.", "r²SCAN relaxation of the defect in the perfect supercell, with a search for lower electronic states, in our DFT code, 19 runs (576 atoms): 41 to 174 s each on one H100.", "HSE06 single point of the defect in the perfect supercell, with a search for lower electronic states, in our DFT code, 5 runs (576 atoms): 87 to 129 s each on one H100.", "HSE06 single point of the host alone in the perfect supercell, with a search for lower electronic states, in our DFT code (576 atoms): 92 s on one H100.", "dielectric-dependent r²SCAN hybrid single point of the defect in the perfect supercell, with a search for lower electronic states, in our DFT code (576 atoms): 125 s on one H100.", "dielectric-dependent r²SCAN hybrid single point of the host alone in the perfect supercell, with a search for lower electronic states, in our DFT code (576 atoms): 130 s on one H100."]}